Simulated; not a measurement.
{"formula": "YSc5Ir6", "space_group": "Cmmm", "property": "optical response and colour of a metal", "method": {"name": "r²SCAN", "program": "dft", "known_error": "In our tests on 21 metals, its reflectance near 633 nm missed the measured one by 4 percentage points in the median, but by 19 to 28 in copper, TiN and AuAl₂, and in an earlier test by 38 in VN."}, "notes": ["The spectrum is that of independent particles, without local fields or spin–orbit coupling. The free electrons' damping isn't calculated, but taken as 0.1 eV. The transitions between bands are smeared by 0.1 eV, and their lifetimes, which would smooth peaks and dips, are left out.", "A reflectance is a flat surface's at normal incidence, and the colour is that of its mirror reflection in daylight. They and ε are means over polarisations. The film is free-standing and has that mean ε, and the sunlight is AM1.5G. The sphere is far smaller than the wavelength, and a value for a range is a mean over photon energy. The dip is the lowest clear local minimum from 390 to 750 nm, and its place is only rough.", "The lowest plasmon is taken as the first energy at which ε₁ rises through zero with an ε₂ under 2, or under 5 if that zero is sharp. The strongest peak of energy loss can lie far higher. Over 8 eV ε₁ often grazes zero, so the plasmon can be many eV wide, and another zero could have counted. Its energy hasn't been tested against measurement."], "structure": {"cell": {"a": 4.548, "b": 13.655, "c": 6.624}, "sites": [["Y", "2a", 0, 0, 0], ["Sc", "2d", 0, 0, 0.5], ["Sc", "4i", 0, 0.3313, 0], ["Sc", "4j", 0, 0.3329, 0.5], ["Ir", "4l", 0, 0.5, 0.2607], ["Ir", "8n", 0, 0.1697, 0.2552]], "relaxed_in": "r²SCAN", "starting_structure": "a calculated one from the Alexandria database"}, "values": {"unscreened_plasma_energy_of_free_electrons_eV": 4.36, "least_unscreened_plasma_energy_over_polarisations_eV": 3.71, "polarisation_of_plasmon_and_onset": "along c", "lowest_plasmon_eV": 12.83, "interband_onset_eV": null, "reflectance_percent": {"450 nm": 30, "550 nm": 54, "633 nm": 66, "650 nm": 67}, "permittivity_at_633_nm": {"ε1": -9.4, "ε2": 11}, "dip_in_reflectance": {"wavelength_nm": 420, "reflectance_percent": 29}, "interband_ε2": {"0.5 eV": 86, "0.75 eV": 74, "1 eV": 63, "1.25 eV": 38, "1.5 eV": 23, "2 eV": 11, "3 eV": 6.5, "5 eV": 17}, "plasmonic_quality_−ε1/ε2_at_633_nm": 0.82, "colour_CIELAB": {"L*": 78, "a*": 3, "b*": 27, "C*": 28}, "sunlight_absorbed_by_an_opaque_piece_percent": 37, "daylight_through_a_10_nm_film_percent": 43, "width_of_hyperbolic_range_eV": 0.0, "absorption_of_a_small_sphere_in_water_um2_per_um3": {"400 to 700 nm": 23, "700 to 1350 nm": 3.7}, "mean_interband_ε2_from_800_to_2500_nm": 56}, "ground_state": {"method": "r²SCAN", "program": "dft", "energy_above_hull_meV_per_atom": 30, "magnetic_order": "none"}, "notes_on_the_results": {"notes": ["The free electrons' plasma energy is 4.36 eV (3.8 along a, 3.7 along b and 5.4 along c). The plasmon is given for light polarised along c, where the crystal conducts best. That polarisation's ε₁ first rises through zero at 2.55 eV, but with an ε₂ of 4.4 that is too damped to count as a plasmon. With such a loss a zero counts only if its width is under a fifth of its energy, and this one's width is 0.53 eV. The lowest zero that is sharp, or has little loss, is the plasmon at 12.83 eV.", "Up to 8 eV, the mean ε₂ of the transitions between bands has a local peak of 20 at 4.6 eV. For light polarised along c, the ε₂ of the transitions between bands is already over 1 at 0.3 eV, the lowest energy that is looked at, so no onset is given. A clear window, in which it stays under 1 just above the plasmon, is looked for only where the plasmon lies under 5 eV.", "At 633 nm, depending on the polarisation, it reflects 63% along a, 65% along b and 70% along c, a contrast of 7 points.", "Between 0.5 and 5 eV, a small sphere of it in water absorbs with its most prominent peak at 2.42 eV, where its cross-section for each volume is 37 μm² per μm³ and ε is −2.2 + 4.9i for the polarisation that absorbs most. The sphere's plasmon needs ε₁ near −3.5 and a small ε₂.", "From 0.40 eV to 0.85 eV, ε₁ is negative for one polarisation and positive for another, and that is the widest of several such stretches. But to count as hyperbolic it has to be larger in size than ε₂ in both, and no such range is 0.05 eV wide. Within that stretch it comes nearest at 0.48 eV, where ε is 13 + 99i along a, 12 + 101i along b and −104 + 107i along c."]}, "run_times": {"this_property": ["r²SCAN single point with independent-particle optics (12 atoms, 320 k-points, 80-point k-mesh for the optics, 208 bands, k·p interpolation between the k-points): 3.7 min on 4 vCPUs (Intel Xeon)."]}}